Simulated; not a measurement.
{"formula": "Cs2RbLaBr6", "space_group": "P2_1/c", "property": "relaxed structure and formation energy", "method": {"name": "r²SCAN+rVV10", "program": "dft"}, "notes": ["A learned potential took the relaxation's first steps, and DFT finished it. No distortion of lower symmetry was looked for, except any that an order of spins or orbitals brings, so the crystal may be unstable against one.", "The hull is built from a list of measured and predicted phases of these elements, in the same method. Most of those were relaxed by a learned potential and then loosely by DFT, which in a few left the potential's cell as it was.", "A label such as Br1 counts that element's sites, in the structure's order.", "The formation energy is relative to bcc Cs, bcc Rb, double hcp La and solid Br₂.", "Our list of phases has no other structure of this formula, so none was compared.", "The gap of a halide in r²SCAN+rVV10 is typically 25 to 35% too narrow, by our tests."], "values": {"formation_energy_eV_per_atom": -2.14, "energy_above_hull_meV_per_atom": 38, "cohesive_energy_eV_per_atom": 3.69, "band_gap_eV": 4.69, "gap_is_direct": true, "least_direct_gap_eV": 4.69, "density_g_per_cm3": 3.81, "volume_Å3_per_atom": 42.31, "magnetic_order": "none", "dimensions_of_bonding": 3, "is_polar": false, "nearest_neighbours_Å": {"La–Br": 2.92, "Rb–Br": 3.29, "Cs–Br": 3.59}, "neighbours": {"Cs": "8 Br at 3.59 to 4.14 Å [1 more Br at 4.66 Å]", "Rb": "6 Br (2 at 3.29, 2 at 3.34 and 2 at 3.35 Å) [RbBr₆ octahedron, angles 84 to 96°]", "La": "6 Br (2 at 2.92 and 4 at 2.94 Å) [LaBr₆ octahedron]", "Br1": "1 La at 2.94 Å, 1 Rb at 3.35 Å and 3 Cs (1 at 3.59, 1 at 3.88 and 1 at 4.02 Å)", "Br2": "1 La at 2.94 Å, 1 Rb at 3.34 Å and 3 Cs (1 at 3.65, 1 at 3.84 and 1 at 4.14 Å)", "Br3": "1 La at 2.92 Å, 1 Rb at 3.29 Å and 2 Cs at 3.59 and 3.60 Å"}, "lowest_mixture_of_other_formulas": [{"formula": "Cs2LaBr5", "space_group": "Pnma", "share_of_atoms": 0.4, "formation_energy_eV_per_atom": -2.219, "structure_is_from": "the Materials Project"}, {"formula": "Rb2LaBr5", "space_group": "Pnma", "share_of_atoms": 0.4, "formation_energy_eV_per_atom": -2.195, "structure_is_from": "the Materials Project"}, {"formula": "CsBr", "space_group": "Pm-3m", "share_of_atoms": 0.2, "formation_energy_eV_per_atom": -2.06, "structure_is_from": "the Materials Project"}], "energy_above_that_mixture_meV_per_atom": 38}, "structure": {"cell": {"a": 7.977, "b": 8.901, "c": 14.187, "beta": 122.86}, "sites": [["Cs", "4e", 0.2159, 0.0843, 0.7514], ["Rb", "2a", 0, 0, 0], ["La", "2d", 0.5, 0, 0.5], ["Br", "4e", 0.148, 0.1708, 0.4544], ["Br", "4e", 0.2816, 0.7137, 0.4456], ["Br", "4e", 0.3686, 0.0321, 0.2643]], "relaxed_in": "r²SCAN+rVV10", "before_relaxation": {"source": "a calculated one from the Alexandria database", "space_group": "P2_1/c", "cell": {"a": 8.473, "b": 8.917, "c": 14.673, "beta": 124.39}, "sites": [["Cs", "4e", 0.2223, 0.0676, 0.7463], ["Rb", "2a", 0, 0, 0], ["La", "2d", 0.5, 0, 0.5], ["Br", "4e", 0.1711, 0.1837, 0.4513], ["Br", "4e", 0.262, 0.7263, 0.439], ["Br", "4e", 0.3767, 0.0388, 0.269]]}}, "notes_on_the_results": {"notes": ["No moments survive from a start with parallel spins.", "The band gap is direct, at the zone-boundary point k = (0, 0.5, 0.5). The conduction bands are as low at the zone-boundary point k = (0.5, 0, 0), to within 0.01 eV. Here k is in the reciprocal axes of the conventional cell."], "on_the_method": {"known_error": "On compounds with a large volume per atom in our tests, it missed measured formation enthalpies by 0.06 eV per atom and volumes by 1.7% on average. Its competing phases and elements may have used any of our builds. Put on one zero, their energies agreed within 0.13 meV per atom in nine of ten, but about one magnetic run in fifty ended in another state."}}, "run_times": {"relaxation_and_ground_state": ["The learned potential PET-MAD, first guess at the structure, which DFT may not use (20 atoms): 15 s on 4 vCPUs (AMD EPYC).", "r²SCAN+rVV10 single point (20 atoms, 12 k-points, spin-polarised): 9 s on 16 vCPUs (Intel Xeon).", "r²SCAN+rVV10 relaxation, 2 runs (20 atoms): 11 s (60 k-points, 2 steps) and 23 s (12 k-points, 7 steps) on 16 vCPUs.", "r²SCAN+rVV10 single point with band energies, 2 runs (20 atoms, 12 k-points): 16 s (bands at 57 k-points) and 22 s (bands at 42 k-points) on 16 vCPUs.", "Together these used 23 vCPU-minutes."]}}